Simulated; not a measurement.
{"formula": "Ca5B3N6", "space_group": "Im-3m", "property": "plasma frequency and Fermi velocity", "method": {"name": "r²SCAN", "program": "The DFT code and BoltzTraP2 26.3.1", "known_error": "In our tests on 28 metals, its plasma frequencies missed the measured ones by 13% in the median and were mostly too high, most of all in the magnets Fe and FeSn, at 1.7 and 2.6 times the measured."}, "notes": ["BoltzTraP2 interpolated the bands from 56 irreducible k-points. The sums over the Fermi surface are at 300 K, without spin–orbit coupling. The plasma frequency is Drude's, unscreened. All electrons are taken to have one mean free path λ, which isn't calculated. Correlations that make electrons heavier are left out."], "values": {"plasma_frequency_eV": 1.94, "rms_fermi_velocity_1e5_m_per_s": 2.23, "resistivity_times_mean_free_path_1e-16_ohm_m2": 32.6}, "structure": {"cell": {"a": 7.343}, "sites": [["Ca", "2a", 0, 0, 0], ["Ca", "8c", 0.25, 0.25, 0.25], ["B", "6b", 0, 0.5, 0.5], ["N", "12e", 0.3174, 0, 0]], "relaxed_in": "r²SCAN", "starting_structure": "a calculated one from the Materials Project"}, "ground_state": {"method": "r²SCAN", "program": "dft", "energy_above_hull_meV_per_atom": 41, "magnetic_order": "none"}, "notes_on_the_results": {"notes": ["On their own k-mesh, these sums have 0.41 states per eV and atom at the Fermi level."]}, "run_times": {"this_property": ["r²SCAN single point with band energies, 2 runs (14 atoms, 6×6×6 k-mesh): 9 s (bands at 29 k-points) and 13 s (bands at 56 k-points) on 4 vCPUs (AMD EPYC).", "r²SCAN single point with band energies (14 atoms, 6×6×6 k-mesh, bands at 320 k-points): 19 s on 16 vCPUs (AMD EPYC).", "BoltzTraP2, band interpolation and Boltzmann transport, 2 runs (14 atoms, 4 bands): 3 s (29 irreducible k-points) and 3 s (56 irreducible k-points) on 4 vCPUs (AMD EPYC).", "Together these used 6.9 vCPU-minutes."]}}